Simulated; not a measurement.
{"formula": "Li3AsO4·8H2O", "space_group": "P1", "property": "relaxed structure and formation energy", "method": {"name": "r²SCAN+rVV10", "program": "dft", "known_error": "On molecular and organic crystals with hydrogen in our tests, none with a Hubbard U, it put 14 formation energies 0.1 eV per atom below their measured enthalpies, and made volumes 5% too small, on average. Its competing phases and elements may have used any of our builds. Put on one zero, their energies agreed within 0.13 meV per atom in nine of ten, but about one magnetic run in fifty ended in another state."}, "notes": ["A learned potential took the relaxation's first steps, and DFT finished it. No distortion of lower symmetry was looked for, except any that an order of spins or orbitals brings, so the crystal may be unstable against one.", "The hull is built from a list of measured and predicted phases of these elements, in the same method. Most of those were relaxed by a learned potential and then loosely by DFT, which in a few left the potential's cell as it was.", "The formation energy leaves out zero-point energy, which matters with so much hydrogen.", "A label such as Li1 counts that element's sites, in the structure's order.", "Our list of phases has no other structure of this formula, so none was compared.", "The gap in r²SCAN+rVV10 is typically 20 to 30% too narrow, by our tests."], "values": {"formation_energy_eV_per_atom": -1.329, "energy_above_hull_meV_per_atom": 0, "cohesive_energy_eV_per_atom": 3.81, "band_gap_eV": 5.13, "gap_is_direct": false, "least_direct_gap_eV": 5.16, "density_g_per_cm3": 1.86, "volume_Å3_per_atom": 8.48, "magnetic_order": "none", "dimensions_of_bonding": 1, "is_polar": true, "nearest_neighbours_Å": {"H–O": 0.99, "As–O": 1.69, "Li–O": 1.91}, "neighbours": {"Li1, Li2 and Li3": "4 O at 1.91 to 1.96 Å [LiO₄ tetrahedron, angles 103 to 124°]", "H1, H2, H3, H4, H5, H6, H7, H8, H9, H10, H11, H12, H13, H14, H15 and H16": "1 O at 0.99 to 1.00 Å, facing 1 O at 1.62 to 1.71 Å (O–H···O 170 to 178°)", "As": "4 O (2 at 1.69 and 2 at 1.70 Å) [AsO₄ tetrahedron]", "O1, O2, O3, O4, O9 and O10": "2 H at 0.99 to 1.00 Å (104 to 109° apart) and 1 Li at 1.91 to 1.95 Å", "O5 and O11": "2 H at 0.99 to 1.00 Å (105 to 106° apart) and 2 Li at 1.93 to 1.96 Å (Li–O–Li 122 to 124°)", "O6": "1 As at 1.69 Å and 1 Li at 1.96 Å", "O7 and O8": "3 H at 1.62 to 1.68 Å (bonded to other atoms) and 1 As at 1.70 Å", "O12": "2 H at 1.67 and 1.70 Å (bonded to other atoms), 1 As at 1.69 Å and 1 Li at 1.94 Å"}, "shortest_distances_of_other_pairs_Å": {"Li–Li": 3.42}, "lowest_mixture_of_other_formulas": [{"formula": "H2O", "space_group": "R-3", "share_of_atoms": 0.75, "formation_energy_eV_per_atom": -1.067, "structure_is_from": "the Materials Project"}, {"formula": "Li3AsO4", "space_group": "Pmn2_1", "share_of_atoms": 0.25, "formation_energy_eV_per_atom": -2.118, "structure_is_from": "the Materials Project"}], "energy_above_that_mixture_meV_per_atom": 0}, "structure": {"cell": {"a": 5.854, "b": 6.433, "c": 7.211, "alpha": 88.74, "beta": 89.5, "gamma": 89}, "sites": [["Li", "1a", 0, 0, 0], ["Li", "1a", 0.0887, 0.6158, 0.4812], ["Li", "1a", 0.5014, 0.1078, 0.77], ["H", "1a", 0.0382, 0.5798, 0.8375], ["H", "1a", 0.0477, 0.0007, 0.3847], ["H", "1a", 0.1162, 0.0331, 0.6745], ["H", "1a", 0.1201, 0.2531, 0.7655], ["H", "1a", 0.2482, 0.2021, 0.2174], ["H", "1a", 0.2496, 0.6772, 0.0553], ["H", "1a", 0.4997, 0.4813, 0.6496], ["H", "1a", 0.502, 0.8387, 0.4994], ["H", "1a", 0.5384, 0.4835, 0.8709], ["H", "1a", 0.5421, 0.0737, 0.4308], ["H", "1a", 0.6124, 0.0902, 0.0879], ["H", "1a", 0.615, 0.8553, 0.0226], ["H", "1a", 0.8476, 0.4641, 0.7307], ["H", "1a", 0.8478, 0.9277, 0.5138], ["H", "1a", 0.9955, 0.292, 0.2434], ["H", "1a", 0.9972, 0.6393, 0.1327], ["As", "1a", 0.5821, 0.4925, 0.271], ["O", "1a", 0.0118, 0.4981, 0.725], ["O", "1a", 0.0152, 0.9113, 0.4954], ["O", "1a", 0.0847, 0.7127, 0.0335], ["O", "1a", 0.0836, 0.1666, 0.2046], ["O", "1a", 0.1668, 0.106, 0.7869], ["O", "1a", 0.4207, 0.5958, 0.4434], ["O", "1a", 0.5175, 0.2378, 0.2533], ["O", "1a", 0.5195, 0.6176, 0.0678], ["O", "1a", 0.5661, 0.9734, 0.5367], ["O", "1a", 0.5679, 0.4033, 0.7564], ["O", "1a", 0.6651, -0.0023, 0.9859], ["O", "1a", 0.865, 0.5107, 0.3108]], "relaxed_in": "r²SCAN+rVV10", "before_relaxation": {"source": "a guess, made by putting other elements into another crystal's structure, and relaxing or resizing it with learned potentials", "space_group": "P1", "cell": {"a": 5.892, "b": 6.453, "c": 7.254, "alpha": 89.41, "beta": 89.46, "gamma": 89.23}, "sites": [["Li", "1a", 0, 0, 0], ["Li", "1a", 0.0898, 0.6165, 0.4734], ["Li", "1a", 0.5016, 0.1118, 0.7679], ["H", "1a", 0.0393, 0.579, 0.8273], ["H", "1a", 0.0496, 0.0016, 0.3873], ["H", "1a", 0.1158, 0.0319, 0.6764], ["H", "1a", 0.1194, 0.2526, 0.7641], ["H", "1a", 0.2453, 0.2064, 0.2183], ["H", "1a", 0.2449, 0.6768, 0.0517], ["H", "1a", 0.5003, 0.4857, 0.6473], ["H", "1a", 0.5019, 0.8481, 0.4935], ["H", "1a", 0.5386, 0.4895, 0.8673], ["H", "1a", 0.5426, 0.082, 0.4267], ["H", "1a", 0.6117, 0.0969, 0.0851], ["H", "1a", 0.612, 0.8616, 0.0219], ["H", "1a", 0.8485, 0.4644, 0.7221], ["H", "1a", 0.8482, 0.9291, 0.511], ["H", "1a", 0.9923, 0.2917, 0.2426], ["H", "1a", 0.993, 0.6371, 0.125], ["As", "1a", 0.5811, 0.4987, 0.267], ["O", "1a", 0.0119, 0.4969, 0.7155], ["O", "1a", 0.0142, 0.9112, 0.4947], ["O", "1a", 0.0816, 0.7105, 0.028], ["O", "1a", 0.0827, 0.1667, 0.208], ["O", "1a", 0.1662, 0.1071, 0.7873], ["O", "1a", 0.4241, 0.6014, 0.4418], ["O", "1a", 0.5147, 0.2443, 0.248], ["O", "1a", 0.516, 0.6235, 0.0668], ["O", "1a", 0.5654, 0.9828, 0.5312], ["O", "1a", 0.5665, 0.4086, 0.7533], ["O", "1a", 0.664, 0.0023, 0.9844], ["O", "1a", 0.8639, 0.5149, 0.3028]]}}, "notes_on_the_results": {"notes": ["Through their 4 O, Li1 and Li3 each share corners with 2 Li (Li–O–Li 122 to 124°). Through its 4 O, Li2 shares corners with 2 As. Through its 4 O, As shares corners with 2 Li.", "The strongest bonds, judged by their lengths, form chains, and the shortest contact between those is H–O at 1.62 Å. Between atoms other than H it is O–O at 2.62 Å.", "The formation energy is relative to bcc Li, H₂ molecules, grey As and O₂ molecules.", "The relaxed crystal is itself among the listed phases, one built by analogy with a form of Li₃VO₁₂H₁₆.", "No moments survive from a start with parallel spins.", "The band gap is indirect, from the zone-boundary point k = (0.5, 0.5, 0) to Γ. The least direct gap lies at Γ. Here k is in the reciprocal axes of the conventional cell."]}, "run_times": {"relaxation_and_ground_state": ["The learned potential PET-MAD, first guess at the structure, which DFT may not use (32 atoms): 20 s on 4 vCPUs (Intel Xeon).", "r²SCAN+rVV10 single point (32 atoms, 36 k-points, spin-polarised): 17 s on 16 vCPUs (AMD EPYC).", "r²SCAN+rVV10 relaxation, 2 runs (32 atoms): 17 s (144 k-points, 2 steps) and 21 s (36 k-points, 7 steps) on 16 vCPUs.", "r²SCAN+rVV10 single point with band energies, 2 runs (32 atoms, 36 k-points): 16 s (bands at 29 k-points) and 28 s (bands at 129 k-points) on 16 vCPUs.", "Together these used 28 vCPU-minutes."]}}